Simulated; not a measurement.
{"title": "Selective deposition: binding and first reactions of nPrCOOH [butanoic acid] on amorphous Si₃N₄ with 4.3 NH₂ and 4.3 NH per nm²", "notation": "A star marks what is bound to the surface.", "series": [{"series": "Selective deposition: nPrCOOH [butanoic acid] on each surface", "what_changes": "the surface"}, {"series": "Selective deposition: each inhibitor on amorphous Si₃N₄ with 4.3 NH₂ and 4.3 NH per nm²", "what_changes": "the inhibitor"}], "method": {"slab": "The slab was cut from a glass that learned NEP potentials quenched from the melt, and that r²SCAN+rVV10 relaxed to zero stress. Its lower part is held, and the cut bonds there are capped with H. The learned PET-MAD-S 1.6 annealed both the glass and the slab's top, and r²SCAN+rVV10 then chose among several forms. For this record DFT relaxed all but the 39 held atoms of the slab's 105 (Si₃₁N₄₆H₂₈), in a periodic cell of 10.73 by 10.87 Å at 87° (1.16 nm²) that is 30 Å high.", "dft": "Plane-wave PAW DFT, with a cutoff of 540 eV (around which the plane waves fade out), the Γ point alone, Gaussian smearing of 0.01 eV and a dipole correction. Each gas is one molecule in a box, at the same cutoff. Structures were converged on r²SCAN+rVV10's own forces, to 0.03 eV/Å unless a doubt says otherwise, by our optimiser, in which a learned potential only chooses the next point. Each energy is then a single point with a search for lower electronic states, magnetic ones included. The values in HSE06-D3(BJ), optB88-vdW, rev-vdW-DF2 and ωB97M-V are such single points on r²SCAN+rVV10's structures, and not those methods' own minima or saddles.", "search_for_poses": "Poses of the whole molecule were proposed by the learned potential PET-MAD-S 1.6.0 and another learned potential, from 240 starts and by brief heating. DFT relaxed 7 of the lowest. The bound state is the lowest that stayed whole, of those and of the reactions' own starts, and a lower one may exist.", "search_for_reactions": "The sorts of reaction were chosen by rule, from the molecule's groups and the face's sites. Each was searched with the potential PET-MAD (PET-MAD-S 1.6, learned from r²SCAN without spin), with D3(BJ) added, from many docked starts at a few sites of each kind and from the lowest poses, by climbing from half-made bonds and by driving them. A second search with a learned potential proposed further paths. DFT followed the likeliest paths of the likeliest sorts, going by their tops and by how firmly their products are held. A product is its own path's, and a lower one may lie at another site. A saddle has a negative curvature in DFT, and was followed down on both sides. No barrier was searched for between the gas, the bound state and a path's own start. A lower path, or another reaction altogether, may exist.", "warnings": "The optimiser's points go through the program's interface for dynamics, which can warn of a trajectory's energy whenever the search jumps to an unrelated structure. A real change of electronic state at a given structure shows against its single point, and is then listed as a doubt.", "states": "All of these are r²SCAN+rVV10's, unless a key names another method. An atom's number is its place in the cell, and a bonded neighbour is any atom within about 1.3 times the sum of the covalent radii, which at a saddle can be a mere contact. Energies count from the surface before the step, with any arriving gas far away. An imaginary wavenumber is from DFT's curvature along a direction that the optimiser's model gave, so its size is a lower limit. A slab's gap and edges are those of the whole thin slab at its k-points, surface states and underside included, so they aren't the material's own. Where a molecule has no bound empty level, its LUMO is a state of its box. The dipole is the whole cell's, and is positive where its positive end is on top. Lists of vibrations hold the other atoms still, and so can give a smaller imaginary one. Positions are those of the molecule and the atoms that hold it, with the vacuum along +z."}, "known_errors": ["This method's transition states missed our check against measurements: r²SCAN+rVV10 put 18 of 19, mostly of small molecules on silicon and metals, lower against the gas than experiments do, and was off by 0.38 eV on average (76% of their mean size, or 3.7 decades in a rate at 250 °C), and rev-vdW-DF2 by 0.30 eV (59%). A second check judged r²SCAN+rVV10's mean errors by pass marks that we fixed beforehand. Its measurements are mostly of small molecules, and its desorptions mostly of weakly bound ones, near 200 K. The 55 free-energy barriers to desorption from metals were 22% off, mostly too high, which passes, but is no better than guessing one value for all (rev-vdW-DF2 was 30% off, mostly too low, and misses). Without Au and Ag r²SCAN+rVV10's error is 32%, which would miss. The 31 on bare oxides and graphite were 18% off, which passes (rev-vdW-DF2 was 29% off, and misses). The 20 prefactors of desorption were 1.5 decades off, mostly too high, which only just passes, but is no better than guessing one value for all. The 16 free-energy barriers to a first reaction on metals were 26% off, mostly too low, which misses (rev-vdW-DF2 was 26% off, mostly too low, and misses). The 14 free-energy barriers to a layer's decomposition on metals were 51% off, mostly too high, which misses, and is no better than guessing one value for all (rev-vdW-DF2 was 50% off, and misses). The worst was four times too high, in a perfect layer that left its fragments no free site, and 3 more layers gave no value. The 10 chances that a precursor reacts at a collision were 4.2 decades off, too high in 8, which misses, and is no better than guessing one value for all (rev-vdW-DF2 was 4.0 decades off, too high in 8, and misses). About half of those references are our estimates from the dose that saturates a face, whereas the calculation is for its best site. The 12 chances that H₂ or CH₄ reacts at a collision with a metal were 1.6 decades off, too high in 12, which passes (rev-vdW-DF2 was 1.0 decades off, too high in 10, and passes). The 43 full layers' densities were 27% off, which misses. On metals the outcome was right for 42 of 43 molecules that react on heating, and 18 of 27 that leave whole, which misses. Another 5 of its slowest cases hadn't ended. No rate was checked for a precursor of Mo, Ru or Hf, on a native oxide, or for any precursor on a layer.", "In r²SCAN+rVV10, 39 bound states moved by 0.02 eV on average (1% of the binding), and by 0.2 eV at most. The tops of 34 fastest reactions moved by 0.11 eV (11% of the barrier): four were lower by 0.1 to 0.5 eV, and three were higher, the worst by 0.8 and 1.2 eV. Once a slower reaction's top fell by 0.5 eV, which made it the fastest. Both searches share their potentials and their rules for sites, so they can miss the same path.", "Outside the rates, energies are electronic ones, extrapolated to no smearing, with no zero-point, thermal or entropy terms and no spin–orbit coupling. They hold for this slab and coverage, and the slab's size wasn't varied for this case.", "The face is one ideal slab, without steps, defects or impurities other than any that its description names, and it carries one such molecule in each cell.", "These are calculated steps on ideal slabs, and no forecast of whether or where a film grows, even where the methods agree. A rule that we built on such steps called 22 of 50 published cases of selective deposition rightly (44%), where always saying “no selectivity” gets 25.", "The Si₃N₄ slab isn't in its lowest form. The values here count from the slab as it was prepared, unless they say otherwise."], "doubts": ["This is one patch of 1.2 nm² of one glass, whose sites differ from each other and from other patches'. Its top has tetrahedra that share an edge, which may be unusually reactive."], "binding": {"value": {"quantity": "adsorption energy, which is negative where it binds. With its sign turned it's the barrier to desorption, if none lies in the way of adsorption", "eV": {"r²SCAN+rVV10": -1.13, "HSE06-D3(BJ)": -1.19, "optB88-vdW": -1.18, "rev-vdW-DF2": -1.03, "ωB97M-V": -1.08}, "agreement": "The slab's 5 methods with dispersion agree on the sign, and span 0.16 eV, or 14% of r²SCAN+rVV10's value."}, "relaxed_poses_above_the_lowest_in_r²SCAN+rVV10_eV": "0.00, 0.03, 0.08, 0.10, 0.12, 0.14, 0.31 (it reacted). These are the relaxations' own energies, before any search for a lower magnetic state.", "held_by": "1 hydrogen bond between its H and the face's N and 2 hydrogen bonds between its O and the face's H", "shortest_distances_Å": {"its H to the face's N": 1.56, "its O to the face's H": 1.89}, "its_most_stretched_bond": "O–H, by 8%", "states": {"the surface alone": {"bonded_neighbours_Å": {"N97": "H98 1.01, H99 1.01, Si63 1.72", "H102": "N100 1.01"}, "bader_charges_e": {"N97": -1.57, "H102": 0.38}, "gap_eV": {"r²SCAN+rVV10": 3.77, "HSE06-D3(BJ)": 4.4}, "band_edges_from_the_vacuum_eV": {"r²SCAN+rVV10": {"highest_filled": -4.53, "lowest_empty": -0.76}, "HSE06-D3(BJ)": {"highest_filled": -5.15, "lowest_empty": -0.75}}, "dipole_e_Å": 0.48}, "the free molecule": {"bonded_neighbours_Å": {"O110": "C109 1.20", "H119": "O111 0.97"}, "bader_charges_e": {"O110": -1.23, "H119": 0.59}, "homo_lumo_gap_eV": {"r²SCAN+rVV10": 6.03, "HSE06-D3(BJ)": 7.2}}, "the bound molecule": {"bonded_neighbours_Å": {"N97": "H98 1.02, H99 1.02, Si63 1.77", "H102": "N100 1.02", "O110": "C109 1.22", "H119": "O111 1.05"}, "bader_charges_e": {"N97": -1.52, "H102": 0.45, "O110": -1.25, "H119": 0.62, "sum over the atoms from the gas": -0.11}, "gap_eV": {"r²SCAN+rVV10": 3.95, "HSE06-D3(BJ)": 4.67}, "dipole_e_Å": 0.23}}, "vibrations": {"method": "r²SCAN+rVV10, harmonic, with imaginary wavenumbers written as negative", "moving_atoms": "C4H11NO2", "zero_point_energy_less_the_reactants_eV": 0.04, "wavenumbers_per_cm": [3539, 3447, 3292, 3088, 3087, 3063, 3030, 3021, 3004, 2983, 2285, 1743, 1544, 1501, 1500, 1498, 1483, 1442, 1405, 1394, 1339, 1331, 1259, 1238, 1231, 1219, 1130, 1123, 1056, 946, 917, 891, 890, 809, 756, 751, 679, 602, 569, 512, 463, 363, 344, 263, 209, 178, 155, 121, 110, 85, 77, 64, 59, 49]}, "positions_Å": "Si63 1.44 4.24 12.33; N97 1.50 4.96 13.95; H98 1.13 5.91 13.96; H99 0.99 4.40 14.63; N100 7.15 7.76 14.08; H102 6.69 6.98 14.54; C106 3.46 9.07 16.73; C107 4.42 7.95 16.35; C108 3.72 6.85 15.58; C109 4.58 5.65 15.25; O110 5.78 5.60 15.47; O111 3.96 4.63 14.69; H112 2.64 8.69 17.35; H113 3.97 9.86 17.29; H114 3.02 9.54 15.84; H115 4.88 7.52 17.25; H116 5.24 8.34 15.74; H117 2.84 6.48 16.13; H118 3.33 7.23 14.62; H119 2.97 4.84 14.44"}, "reactions": [{"sort": "condensation of its O–H with the face's N–H group", "equation": "NH₂* + nPrCOOH → C₄H₇O₂* + NH₃", "reacting_bonds": {"where_the_path's_search_began": "in place of an NH₂ bonded to one Si, with the acid's other oxygen binding", "bonds_to_form": ["H119–N100", "Si64–O110"], "bonds_to_break": ["O111–H119"], "bonds_free_to_break_or_stay": ["Si64–N100"]}, "outcome": "Two saddles were found on the path.", "values": [{"quantity": "barrier, from the bound molecule to the highest saddle", "eV": {"r²SCAN+rVV10": 0.89, "HSE06-D3(BJ)": 1.0, "optB88-vdW": 0.88, "rev-vdW-DF2": 0.9, "ωB97M-V": 0.87}, "agreement": "The slab's 5 methods with dispersion span 0.13 eV, or 15% of r²SCAN+rVV10's value."}, {"quantity": "energy of the highest saddle, from the reactants apart", "eV": {"r²SCAN+rVV10": -0.23, "HSE06-D3(BJ)": -0.19, "optB88-vdW": -0.3, "rev-vdW-DF2": -0.13, "ωB97M-V": -0.21}, "agreement": "The slab's 5 methods with dispersion agree on the sign, and span 0.17 eV, or 74% of r²SCAN+rVV10's value."}, {"quantity": "reaction energy with all the products on the surface, from the reactants apart", "eV": {"r²SCAN+rVV10": -1.02, "HSE06-D3(BJ)": -1.0, "optB88-vdW": -1.06, "rev-vdW-DF2": -0.86, "ωB97M-V": -1.06}, "agreement": "The slab's 5 methods with dispersion agree on the sign, and span 0.20 eV, or 20% of r²SCAN+rVV10's value."}, {"quantity": "reaction energy with the by-product in the gas, from the reactants apart", "eV": {"r²SCAN+rVV10": -0.78, "HSE06-D3(BJ)": -0.77, "optB88-vdW": -0.84, "rev-vdW-DF2": -0.68, "ωB97M-V": -0.83}, "agreement": "The slab's 5 methods with dispersion agree on the sign, and span 0.16 eV, or 21% of r²SCAN+rVV10's value."}, {"quantity": "desorption energy of the by-product, which includes the surface's relaxation afterwards, with no barrier searched for", "eV": {"r²SCAN+rVV10": 0.24, "HSE06-D3(BJ)": 0.23, "optB88-vdW": 0.22, "rev-vdW-DF2": 0.18, "ωB97M-V": 0.24}, "agreement": "The slab's 5 methods with dispersion agree on the sign, and span 0.06 eV, or 25% of r²SCAN+rVV10's value."}], "states": [{"state": "the path's start", "is": "a minimum", "energy_eV": -0.8, "lengths_Å": {"H119–N100": 1.68, "Si64–O110": 3.62, "O111–H119": 1.02, "Si64–N100": 1.76}, "bonded_neighbours_Å": {"Si64": "N65 1.68, N43 1.71, N55 1.71, N100 1.76", "N100": "H102 1.01, H101 1.02, Si64 1.76", "O110": "C109 1.22", "O111": "H119 1.02, C109 1.32", "H119": "O111 1.02"}, "bader_charges_e": {"Si64": 3.23, "N100": -1.52, "O110": -1.26, "O111": -1.23, "H119": 0.62, "sum over the atoms from the gas": -0.08}, "gap_eV": {"r²SCAN+rVV10": 3.9, "HSE06-D3(BJ)": 4.62}, "dipole_e_Å": 0.29}, {"state": "saddle 1", "is": "a saddle", "energy_eV": -0.28, "lengths_Å": {"H119–N100": 1.08, "Si64–O110": 2.21, "O111–H119": 1.55, "Si64–N100": 1.86}, "angles_deg": {"O111–H119–N100": 165, "Si64–N100–H119": 107, "N100–Si64–O110": 79}, "imaginary_wavenumber_per_cm": 39, "bonded_neighbours_Å": {"Si64": "N65 1.69, N55 1.72, N43 1.76, N100 1.86, O110 2.21", "N100": "H102 1.02, H101 1.03, H119 1.08, Si64 1.86", "O110": "C109 1.28, Si64 2.21", "O111": "C109 1.25", "H119": "N100 1.08"}, "bader_charges_e": {"Si64": 3.21, "N100": -1.43, "O110": -1.32, "O111": -1.26, "H119": 0.54}, "gap_eV": {"r²SCAN+rVV10": 3.94, "HSE06-D3(BJ)": 4.65}, "dipole_e_Å": 0.24}, {"state": "intermediate 1", "is": "a minimum", "energy_eV": -0.29, "lengths_Å": {"H119–N100": 1.06, "Si64–O110": 2.03, "O111–H119": 1.61, "Si64–N100": 1.89}}, {"state": "intermediate 2", "is": "a minimum", "energy_eV": -0.41, "lengths_Å": {"H119–N100": 1.03, "Si64–O110": 1.82, "O111–H119": 1.84, "Si64–N100": 2.0}}, {"state": "saddle 2", "is": "a saddle", "energy_eV": -0.23, "lengths_Å": {"H119–N100": 1.02, "Si64–O110": 1.74, "O111–H119": 2.08, "Si64–N100": 2.6}, "angles_deg": {"O111–H119–N100": 133, "Si64–N100–H119": 98, "N100–Si64–O110": 70}, "imaginary_wavenumber_per_cm": 138, "bonded_neighbours_Å": {"Si64": "N65 1.68, N55 1.73, N43 1.73, O110 1.74", "N100": "H101 1.01, H119 1.02, H102 1.02", "O110": "C109 1.34, Si64 1.74", "O111": "C109 1.22", "H119": "N100 1.02"}, "bader_charges_e": {"Si64": 3.23, "N100": -1.12, "O110": -1.41, "O111": -1.25, "H119": 0.4}, "gap_eV": {"r²SCAN+rVV10": 3.89, "HSE06-D3(BJ)": 4.55}, "dipole_e_Å": 0.42}, {"state": "the path's end", "is": "a minimum", "energy_eV": -1.02, "lengths_Å": {"H119–N100": 1.02, "Si64–O110": 1.69, "O111–H119": 2.09, "Si64–N100": 3.58}, "bonded_neighbours_Å": {"Si64": "N43 1.67, N65 1.68, N55 1.69, O110 1.69", "N100": "H102 1.02, H119 1.02, H101 1.02, Si52 2.13", "O110": "C109 1.34, Si64 1.69", "O111": "C109 1.21", "H119": "N100 1.02"}, "bader_charges_e": {"Si64": 3.26, "N100": -1.19, "O110": -1.43, "O111": -1.24, "H119": 0.42}, "gap_eV": {"r²SCAN+rVV10": 3.09, "HSE06-D3(BJ)": 4.03}, "dipole_e_Å": 0.63, "other_bonds_since_the_reactants": "Si52–N100 formed"}, {"state": "the surface after the step", "is": "a minimum", "lengths_Å": {"Si64–O110": 1.69}, "bonded_neighbours_Å": {"Si64": "N65 1.67, N43 1.69, N55 1.70, O110 1.69", "O110": "C109 1.34, Si64 1.69", "O111": "C109 1.21"}, "bader_charges_e": {"Si64": 3.25, "O110": -1.43, "O111": -1.25}, "gap_eV": {"r²SCAN+rVV10": 3.79, "HSE06-D3(BJ)": 4.58}, "band_edges_from_the_vacuum_eV": {"r²SCAN+rVV10": {"highest_filled": -4.66, "lowest_empty": -0.87}, "HSE06-D3(BJ)": {"highest_filled": -5.29, "lowest_empty": -0.71}}, "dipole_e_Å": 0.38}, {"state": "the leaving gas", "is": "a molecule of NH₃", "lengths_Å": {"H119–N100": 1.01}, "bonded_neighbours_Å": {"N100": "H119 1.01, H101 1.01, H102 1.01", "H119": "N100 1.01"}, "bader_charges_e": {"N100": -1.05, "H119": 0.35}, "homo_lumo_gap_eV": {"r²SCAN+rVV10": 6.23, "HSE06-D3(BJ)": 6.76}}], "vibrations_at_its_top": {"method": "r²SCAN+rVV10, harmonic, with imaginary wavenumbers written as negative", "moving_atoms": "C4H10NO2Si", "zero_point_energy_less_the_reactants_eV": 0.04, "wavenumbers_per_cm": [3603, 3537, 3426, 3097, 3087, 3062, 3041, 3016, 3015, 3008, 1715, 1668, 1628, 1508, 1493, 1489, 1437, 1401, 1372, 1359, 1300, 1261, 1246, 1127, 1120, 1091, 1058, 934, 895, 874, 791, 713, 659, 622, 585, 535, 502, 473, 437, 359, 325, 311, 278, 249, 228, 208, 173, 133, 116, 84, 73, 61, 20, -126]}, "positions_Å": {"saddle 2": "N43 6.88 7.66 11.23; N55 8.99 8.82 12.15; Si64 7.93 7.54 12.61; N65 8.74 6.07 12.54; N100 6.00 6.27 13.83; H101 5.41 5.57 13.42; H102 5.39 6.96 14.26; C106 6.90 10.56 16.07; C107 8.33 10.05 16.21; C108 8.42 8.56 16.49; C109 8.15 7.59 15.35; O110 7.72 8.16 14.22; O111 8.34 6.40 15.49; H112 6.88 11.62 15.82; H113 6.34 10.02 15.30; H114 6.36 10.43 17.02; H115 8.82 10.58 17.03; H116 8.93 10.27 15.31; H117 9.42 8.29 16.84; H118 7.74 8.27 17.30; H119 6.56 5.85 14.56", "the surface after the step": "N43 6.98 7.62 11.13; N55 8.98 8.84 12.32; Si64 7.95 7.50 12.50; N65 8.75 6.03 12.52; C106 3.81 7.96 15.73; C107 5.22 8.37 16.14; C108 6.21 7.20 16.09; C109 6.51 6.77 14.68; O110 7.19 7.70 13.99; O111 6.20 5.70 14.20; H112 3.14 8.83 15.75; H113 3.80 7.55 14.71; H114 3.41 7.20 16.40; H115 5.21 8.75 17.17; H116 5.57 9.18 15.50; H117 7.16 7.51 16.54; H118 5.82 6.34 16.63"}}, {"sort": "scission of its O–H bond", "equation": "nPrCOOH → C₄H₇O₂* + H*, by O–H scission, opening one of the face's Si–N bonds", "reacting_bonds": {"where_the_path's_search_began": "with the molecule's H brought to an NH bonded to two Si, and its O to a Si atom bonded to four N and one Si, across the bond between those", "bonds_to_form": ["H119–N72", "O110–Si69"], "bonds_to_break": ["O111–H119", "N72–Si69"]}, "outcome": "Two saddles were found on the path.", "values": [{"quantity": "barrier, from the bound molecule to the highest saddle", "eV": {"r²SCAN+rVV10": 0.39, "HSE06-D3(BJ)": 0.5, "optB88-vdW": 0.38, "rev-vdW-DF2": 0.36, "ωB97M-V": 0.43}, "agreement": "The slab's 5 methods with dispersion span 0.14 eV, or 36% of r²SCAN+rVV10's value."}, {"quantity": "energy of the highest saddle, from the reactants apart", "eV": {"r²SCAN+rVV10": -0.74, "HSE06-D3(BJ)": -0.69, "optB88-vdW": -0.8, "rev-vdW-DF2": -0.67, "ωB97M-V": -0.65}, "agreement": "The slab's 5 methods with dispersion agree on the sign, and span 0.15 eV, or 20% of r²SCAN+rVV10's value."}, {"quantity": "reaction energy with all the products on the surface, from the reactants apart", "eV": {"r²SCAN+rVV10": -1.18, "HSE06-D3(BJ)": -1.12, "optB88-vdW": -1.25, "rev-vdW-DF2": -1.04, "ωB97M-V": -1.19}, "agreement": "The slab's 5 methods with dispersion agree on the sign, and span 0.21 eV, or 18% of r²SCAN+rVV10's value."}], "states": [{"state": "saddle 1", "is": "a saddle", "energy_eV": -0.74, "lengths_Å": {"H119–N72": 1.37, "O110–Si69": 2.2, "O111–H119": 1.16, "N72–Si69": 1.81}, "angles_deg": {"O111–H119–N72": 159, "Si69–N72–H119": 97, "N72–Si69–O110": 82}, "imaginary_wavenumber_per_cm": 466, "bonded_neighbours_Å": {"Si69": "N70 1.76, N57 1.77, N50 1.79, N72 1.81, O110 2.20, Si59 2.49", "N72": "H90 1.02, Si59 1.79, Si69 1.81", "O110": "C109 1.25, Si69 2.20", "O111": "H119 1.16, C109 1.29", "H119": "O111 1.16"}, "bader_charges_e": {"Si69": 3.18, "N72": -1.88, "O110": -1.29, "O111": -1.23, "H119": 0.59, "sum over the atoms from the gas": -0.16}, "gap_eV": {"r²SCAN+rVV10": 3.71, "HSE06-D3(BJ)": 4.31}, "dipole_e_Å": 0.53}, {"state": "the path's end", "is": "a minimum", "energy_eV": -1.18, "lengths_Å": {"H119–N72": 1.01, "O110–Si69": 1.7, "O111–H119": 2.29, "N72–Si69": 3.27}, "bonded_neighbours_Å": {"Si69": "O110 1.70, N50 1.71, N70 1.75, N57 1.76", "N72": "H119 1.01, H90 1.01, Si59 1.72", "O110": "C109 1.33, Si69 1.70", "O111": "C109 1.21", "H119": "N72 1.01"}, "bader_charges_e": {"Si69": 3.21, "N72": -1.58, "O110": -1.43, "O111": -1.25, "H119": 0.39, "sum over the atoms from the gas": -0.5}, "gap_eV": {"r²SCAN+rVV10": 3.83, "HSE06-D3(BJ)": 4.51}, "dipole_e_Å": 0.4}]}], "other_sorts_that_were_searched": [{"sort": "a reaction in which the face's Si–N bond parts", "equation": "nPrCOOH → C₄H₈O₂*, with new covalent bonds", "outcome": "A proposed pose had this reaction, but DFT found no way to it from the gas."}], "rates": {"about": "Rates are by transition-state theory, from each named method's energies on r²SCAN+rVV10's structures, with a value for each temperature. The spread is the range of the methods' logarithms. rev-vdW-DF2 and optB88-vdW are close kin, so their agreement shows little. Gases are ideal, with their translation, rigid rotation, symmetry number and spin. Calculated vibrations are r²SCAN+rVV10's harmonic ones, of the whole molecule and of the surface's light atoms that it engages. A small imaginary one counts as real, and any under 50 cm⁻¹ is raised to that. Estimated vibrations come from a rule of ours, which turns a gas's rigid motions into soft vibrations and is fitted to calculated ones, so their prefactors are only typical ones. On 919 calculated states, most of them outside that fit, it misses the free energy's thermal part by 12% on average (about 13-fold in a rate at 280 °C), and by far more with bulky ligands, so it's shifted to match a like calculated state where there is one. Every site is taken to cover 0.2 nm², to match the calculated one, to ignore its neighbours and to trap each molecule that strikes it while it's empty. Desorption follows from that by detailed balance. “At once” marks a constant over kT/h, about 10¹³ s⁻¹, where this theory fails and no spread is given. A reaction's rate is how fast an unreacted site is converted for good, if that were its only reaction. A product can fall back until its by-product leaves, or until a further step uses it up, which is assumed to take a second. Only the time that a site spends unreacted is counted, so a rate can exceed that step's. The rate includes the wait for a molecule, so it can't exceed the collisions, and methods that all reach that limit may still differ on the barrier. Tunnelling, other conformers and a weakly bound molecule's free gliding are left out, so the spread isn't the whole error. These are single steps on an ideal face, and not rates of growth.", "celsius": [150, 250, 350, 450], "gas_pressure_Pa": 10, "log10_collisions_with_a_site_per_second": [4.4, 4.4, 4.4, 4.3], "the_whole_molecule": {"vibrations": "calculated", "entropy_of_adsorption_J_per_mol_K_at_250_C_and_1_bar": -191, "desorption": {"log10_prefactor_per_second_at_250_C": 18.2, "arrhenius_activation_energy_eV_at_250_C": {"r²SCAN+rVV10": 1.06, "rev-vdW-DF2": 0.96, "optB88-vdW": 1.11, "HSE06-D3(BJ)": 1.12, "ωB97M-V": 1.01}, "log10_rate_constant_per_second": {"r²SCAN+rVV10": [5.6, 8.0, 9.6, 10.8], "rev-vdW-DF2": [6.8, 9.0, 10.4, 11.5], "optB88-vdW": [4.9, 7.5, 9.2, 10.4], "HSE06-D3(BJ)": [4.8, 7.4, 9.1, 10.3], "ωB97M-V": [6.1, 8.5, 10.0, 11.1], "spread": [2.0, 1.6, 1.3, 1.2]}}, "log10_share_of_sites_taken_if_it_did_not_react": {"r²SCAN+rVV10": [-1.2, -3.6, -5.3, -6.4], "rev-vdW-DF2": [-2.3, -4.6, -6.1, -7.1], "optB88-vdW": [-0.6, -3.1, -4.8, -6.1], "HSE06-D3(BJ)": [-0.5, -3.0, -4.8, -6.0], "ωB97M-V": [-1.7, -4.1, -5.7, -6.8], "spread": [1.8, 1.6, 1.3, 1.1]}}, "reactions": [{"equation": "NH₂* + nPrCOOH → C₄H₇O₂* + NH₃", "vibrations": "calculated", "over_its_transition_state_from_the_bound_molecule": {"log10_prefactor_per_second_at_250_C": 13.1, "arrhenius_activation_energy_eV_at_250_C": {"r²SCAN+rVV10": 0.94, "rev-vdW-DF2": 0.95, "optB88-vdW": 0.92, "HSE06-D3(BJ)": 1.05, "ωB97M-V": 0.91}, "log10_rate_constant_per_second": {"r²SCAN+rVV10": [1.8, 4.0, 5.4, 6.5], "rev-vdW-DF2": [1.8, 3.9, 5.4, 6.5], "optB88-vdW": [2.1, 4.2, 5.6, 6.6], "HSE06-D3(BJ)": [0.6, 3.0, 4.6, 5.8], "ωB97M-V": [2.2, 4.3, 5.7, 6.7], "spread": [1.6, 1.3, 1.1, 0.9]}}, "log10_reverse_rate_constant_per_second": {"r²SCAN+rVV10": [3.9, 5.7, 6.9, 7.7], "rev-vdW-DF2": [4.6, 6.2, 7.3, 8.1], "optB88-vdW": [4.3, 6.0, 7.1, 8.0], "HSE06-D3(BJ)": [3.7, 5.5, 6.7, 7.6], "ωB97M-V": [3.2, 5.1, 6.4, 7.3], "spread": [1.4, 1.1, 0.9, 0.8]}, "desorption_of_its_by_product": "at once", "log10_chance_that_a_colliding_molecule_reacts_before_it_leaves": {"r²SCAN+rVV10": [-3.7, -4.0, -4.2, -4.3], "rev-vdW-DF2": [-5.0, -5.0, -5.0, -5.0], "optB88-vdW": [-2.9, -3.3, -3.6, -3.8], "HSE06-D3(BJ)": [-4.2, -4.4, -4.5, -4.6], "ωB97M-V": [-4.0, -4.2, -4.3, -4.4], "spread": [2.1, 1.7, 1.4, 1.2]}, "log10_rate_per_site_per_second_if_it_were_the_only_reaction": {"r²SCAN+rVV10": [0.7, 0.4, 0.2, 0.1], "rev-vdW-DF2": [-0.6, -0.7, -0.7, -0.7], "optB88-vdW": [1.4, 1.1, 0.8, 0.6], "HSE06-D3(BJ)": [0.0, 0.0, -0.2, -0.2], "ωB97M-V": [0.5, 0.2, 0.0, -0.1], "spread": [2.0, 1.8, 1.5, 1.3]}}, {"equation": "nPrCOOH → C₄H₇O₂* + H*, by O–H scission, opening one of the face's Si–N bonds", "note": "By r²SCAN+rVV10 at 150 °C its product mostly falls back, so its rate rests on the assumed further step, and would be higher if that is quicker.", "vibrations": "calculated and estimated", "over_its_transition_state_from_the_bound_molecule": {"log10_prefactor_per_second_at_250_C": 13.1, "log10_rate_constant_per_second": {"r²SCAN+rVV10": [8.5, 9.4, 10.0, 10.4], "rev-vdW-DF2": [8.9, 9.7, 10.2, 10.6], "optB88-vdW": [8.6, 9.4, 10.0, 10.5], "HSE06-D3(BJ)": [7.1, 8.3, 9.0, 9.6], "ωB97M-V": [8.1, 9.0, 9.7, 10.1], "spread": [1.8, 1.4, 1.2, 1.0]}}, "log10_rate_per_site_per_second_if_it_were_the_only_reaction": {"r²SCAN+rVV10": [-0.6, -3.1, -4.9, -6.1], "rev-vdW-DF2": [-2.2, -4.5, -6.0, -7.1], "optB88-vdW": [0.2, -2.4, -4.3, -5.6], "HSE06-D3(BJ)": [-1.4, -3.7, -5.4, -6.5], "ωB97M-V": [-0.4, -3.0, -4.8, -6.1], "spread": [2.4, 2.1, 1.7, 1.5]}}]}, "run_times": ["placing of the adsorbate's starts, by geometry alone: 4 s on 4 vCPUs (Intel Xeon).", "relaxations with a learned potential, and not DFT, 2 runs (119 atoms): 2 to 37 s each on one shared H100.", "anneals by molecular dynamics, and relaxations with a learned potential, and not DFT, 4 runs (115 to 119 atoms): 21 to 79 s each on one shared H100.", "search for poses with the learned potential PET-MAD-S 1.6.0 and D3 (119 atoms): 1,793 s on 16 vCPUs (AMD EPYC).", "r²SCAN+rVV10 relaxation, with the learned potential PET-MAD choosing the steps, 17 runs (105 to 119 atoms): 31 to 131 s each on 16 vCPUs (AMD EPYC).", "r²SCAN+rVV10 single point, with a search for lower electronic states, 23 runs (105 to 119 atoms): 36 to 133 s each on 16 vCPUs (AMD EPYC, Intel Xeon).", "r²SCAN+rVV10 relaxation of a molecule in the DFT code, with the learned potential PET-MAD choosing the steps, 2 runs (4 to 14 atoms): 22 to 45 s each on 8 vCPUs (AMD EPYC, Intel Xeon).", "r²SCAN+rVV10 single point of a molecule in the DFT code, with a search for lower electronic states, 2 runs (4 to 14 atoms): 22 to 43 s each on 8 vCPUs (AMD EPYC, Intel Xeon).", "search for the step's paths with the learned potential PET-MAD and D3(BJ), 2 runs (119 atoms): 4,342 to 4,418 s each on 32 vCPUs (AMD EPYC, Intel Xeon).", "first guesses at the step's saddles with the learned potential PET-MAD and D3(BJ), 2 runs (119 atoms): 405 to 415 s each on 16 vCPUs (Intel Xeon).", "searches for saddles and their ends with a learned potential, and not DFT, 6 runs (119 atoms): 32 to 452 s each on one shared H100.", "turning groups about their bonds, with no energies, 2 runs: 2 s each on 4 vCPUs (AMD EPYC).", "checks of the proposed structures with the learned potential PET-MAD and D3(BJ), 2 runs (119 atoms): 208 to 306 s each on 8 vCPUs (Intel Xeon).", "r²SCAN+rVV10 search for saddles and their ends in the DFT code, with the learned potential PET-MAD choosing the steps, 3 runs (119 atoms): 683 to 2,974 s each on 32 vCPUs (AMD EPYC).", "rev-vdW-DF2 single point of a molecule in the DFT code, with a search for lower electronic states, 2 runs (4 to 14 atoms): 16 to 62 s each on 8 vCPUs (Intel Xeon).", "optB88-vdW single point of a molecule in the DFT code, with a search for lower electronic states, 2 runs (4 to 14 atoms): 16 to 17 s each on 8 vCPUs (AMD EPYC, Intel Xeon).", "HSE06-D3(BJ) single point of a molecule in the DFT code, with a search for lower electronic states, 2 runs (4 to 14 atoms): 16 to 26 s each on 8 vCPUs (AMD EPYC, Intel Xeon).", "ωB97M-V single point of a molecule in the DFT code, with a search for lower electronic states, 2 runs (4 to 14 atoms): 50 to 66 s each on 8 vCPUs (AMD EPYC, Intel Xeon).", "rev-vdW-DF2 single point, with a search for lower electronic states, 4 runs (105 to 119 atoms): 24 to 124 s each on 16 vCPUs (AMD EPYC, Intel Xeon).", "optB88-vdW single point, with a search for lower electronic states, 4 runs (105 to 119 atoms): 25 to 39 s each on 16 vCPUs (AMD EPYC).", "HSE06-D3(BJ) single point, with a search for lower electronic states (105 atoms): 17 s on one H200.", "ωB97M-V single point, with a search for lower electronic states (105 atoms): 24 s on one H200.", "rev-vdW-DF2 single points on 5 structures in the DFT code, with a search for lower electronic states, 2 runs (119 atoms): 159 to 247 s each on 16 vCPUs (AMD EPYC, Intel Xeon).", "optB88-vdW single points on 5 structures in the DFT code, with a search for lower electronic states, 2 runs (119 atoms): 151 to 161 s each on 16 vCPUs (AMD EPYC).", "HSE06-D3(BJ) single points on 5 structures in the DFT code, with a search for lower electronic states, 2 runs (119 atoms): 96 to 114 s each on one H100.", "ωB97M-V single points on 5 structures in the DFT code, with a search for lower electronic states, 2 runs (119 atoms): 130 to 170 s each on one H100.", "r²SCAN+rVV10 search for saddles and their ends in the DFT code, with the learned potential PET-MAD choosing the steps (119 atoms): 909 s on 16 vCPUs (AMD EPYC).", "HSE06-D3(BJ) single point, with a search for lower electronic states, 3 runs (119 atoms): 229 to 1,239 s each on 16 vCPUs (Intel Xeon).", "ωB97M-V single point, with a search for lower electronic states, 3 runs (119 atoms): 469 to 1,421 s each on 16 vCPUs (AMD EPYC, Intel Xeon).", "r²SCAN+rVV10 force constants by finite differences in the DFT code, 15 runs (105 to 119 atoms): 152 to 1,800 s each on 16 vCPUs (AMD EPYC, Intel Xeon).", "r²SCAN+rVV10 force constants by finite differences in the DFT code, 2 runs (4 to 14 atoms): 51 to 401 s each on 8 vCPUs (AMD EPYC)."]}